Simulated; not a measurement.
{"title": "CH₂F₂ breaking the last Si–O back bond of (*O)SiF₃, on α-cristobalite SiO₂(101) with 4.9 single silanols per nm² (after 2 HF)", "sort": "cleavage of the last back bond", "process": "chemical etching, by neutral molecules or atoms in a vacuum, with no ions, light or solvent", "equation": "(*O)SiF₃ + CH₂F₂(g) → *OCH₂F + SiF₄(g)", "notation": "A star marks an atom that is bound to the rest of the solid, a dot a dangling bond, and (g) one molecule or atom in the gas.", "surface": "α-cristobalite SiO₂(101) with 4.9 single silanols per nm². On the reacting Si atom, F took the place of OH. The surface had already been through (*O)₃SiF + HF(g) → (*O)₂SiF₂ + *OH. Then came (*O)₂SiF₂ + HF(g) → (*O)SiF₃ + *OH. Each earlier step gave the lowest such product that a search found, whatever its barrier.", "molecules": ["CH₂F₂, difluoromethane"], "series": [{"series": "A molecule breaks one of a surface atom's bonds (the proton's relay: none; the surface: α-cristobalite SiO₂(101) with 4.9 single silanols per nm²; the site: 1; the bond: to *O (a back bond); the atom's end groups: F₃; the atom's bonds to the solid: 1; the earlier steps: 2 × HF)", "what_changes": "the etchant", "here": "CH₂F₂"}, {"series": "A molecule breaks one of a surface atom's bonds (the etchant: CH₂F₂; the proton's relay: none; the atom's end groups: F₃; the atom's bonds to the solid: 1; the earlier steps: 2 × HF; the kind of bond: one to the solid)", "what_changes": "the surface and its site", "here": "α-cristobalite SiO₂(101) with 4.9 single silanols per nm²; site 1; (*O)SiF₃; bond to *O (a back bond)"}, {"series": "A molecule breaks one of a surface atom's bonds (the etchant: CH₂F₂; the proton's relay: none; the surface: α-cristobalite SiO₂(101) with 4.9 single silanols per nm²; the site: 1; the atom's end groups at first: F; the kind of bond: one to the solid; the earlier steps' gas: HF)", "what_changes": "the number of earlier steps on that atom", "here": "2, (*O)SiF₃, bond to *O (a back bond)"}], "method": {"slab": "The slab was cut from the bulk crystal, with two sheets of tetrahedra. Its lowest layers are held at the bulk's places, and their cut bonds are capped with H. Its top was annealed with the learned potential PET-MAD-S 1.6, and r²SCAN+rVV10 then chose among several forms. For this record DFT relaxed all but the 40 held atoms of the slab's 115 (Si₃₂H₁₇O₆₃F₃), in a periodic cell of 12.86 by 12.86 Å at 99° (1.63 nm²) that is 25 Å high. The cell's sides and the held atoms' places were set beforehand, with our DFT code, another plane-wave PAW code.", "dft": "Plane-wave PAW DFT in VASP 6.6.1, with a cutoff of 500 eV, the Γ point alone, Gaussian smearing of 0.01 eV and a dipole correction. Each gas is one molecule in a box, at the same cutoff. The PAW datasets are VASP's C_GW_new, F_GW_new, H_GW, O_GW_new and Si, whose projectors are applied in real space on slabs. Structures were converged on r²SCAN+rVV10's own forces, to 0.03 eV/Å unless a doubt says otherwise, by our optimiser, in which a learned potential only chooses the next point. Each energy is then a single point from a fresh start, with its total moment held at a whole number. Where a closed shell on a slab had orbitals that polarise easily, or a narrow gap, a start with opposed moments was tried too, and a triplet if that won, if the gap was narrow or, in r²SCAN+rVV10, if one atom had filled and empty levels close together. A molecule with a small gap was tried at other total moments. Other methods began from r²SCAN+rVV10's moments, and on a slab kept an open shell's total. The lowest state is given, and that search can miss a lower one. The values in HSE06-D3(BJ), rev-vdW-DF2 and RPBE are such single points on r²SCAN+rVV10's structures, and not those methods' own minima or saddles. RPBE has no dispersion term, so can put a state that dispersion binds, as it does a large adsorbed molecule, far too high. Short launches in RPBE start each run, seed its spins, and print the charges of r²SCAN+rVV10's orbitals, which they then hold still. Their energies and forces, of which VASP can warn, aren't used. HSE06's exact exchange is on VASP's coarser grid (PRECFOCK = Fast), which by an estimate puts about 1% of such cases off by 0.02 to 0.05 eV, or over 10% of a small value.", "search": "Paths were searched with the potential PET-MAD (PET-MAD-S 1.6, learned from r²SCAN without spin), with D3(BJ) added. From 1 choice of reacting atoms it relaxed 336 poses with the bonds half made, tried to climb from 57 of them to saddles, and drove the bonds from 30 other starts, and found 3 paths, repeats included. 2 of the lowest paths were then tried in DFT. The record gives one that runs downhill from the gas if there is one, and otherwise the lowest, preferring those without side reactions. Each saddle has a negative curvature in DFT, and was followed down on both sides. A lower path, or another reaction altogether, may exist. Any barrier between the gas and the path's start wasn't searched for in DFT. Beside those counts, a second search from 40 new starts, with another learned potential, offered DFT no further path. The lowest product was also sought by a second search, from new starts.", "clusters": "A value “on a cluster” is the slab's in HSE06-D3(BJ), plus the named method's less HSE06-D3(BJ)'s on CH9F5O2Si3, which is cut from each structure around the reacting atoms, with H on its 6 cut bonds. A gas is its own cluster. Those runs are PySCF's, all-electron and scalar-relativistic (X2C), with density fitting and no counterpoise correction. The functionals are in x2c-TZVPPall with added diffuse functions, and the VV10 and rVV10 terms are evaluated on densities that were converged without them. CCSD(T) is on restricted Hartree–Fock orbitals in x2c-TZVPPall, with a frozen core, and without the empty natural orbitals that MP2 and HSE06 hardly fill. MP2 adds those orbitals and the step to x2c-QZVPPall with diffuse functions, without extrapolating. Whatever the cluster leaves out, such as most of a molecule's binding by dispersion, stays the hybrid's. As a test of the cut, the change from r²SCAN+rVV10 to HSE06-D3(BJ) in the barrier differs by 0.07 eV between cluster and slab, or 3% of that value. In six steps of deposition, ωB97M-V's values on a cluster lay a mean 0.07 eV (6%) from its values on the whole slab in our DFT code, mostly binding more, and 0.19 eV (25%) for one adsorption.", "zero_point_terms": "They are harmonic, from the vibrations of 11 atoms at and around the reacting bonds, with all the others held. DFT's are from central differences of 0.03 Å, which soften the turning of an X–H, so that a free H₂'s or HF's reads up to about 200i cm⁻¹. "}, "known_errors": ["Where 17 saddles from the same search were set against experiments, mostly for small molecules on silicon and metals, r²SCAN+rVV10's energy from the gas was off by 0.38 eV on average (70% of their mean size), and too low in 16. Against seven measured activation energies of eliminations from silanes, halodisilanes and germanes in the gas, r²SCAN+rVV10 with zero-point terms was off by 0.18 eV on average (8%), and missed our mark on the changes between like reactions (0.28 eV off, or about 100% of their mean size). On those molecules ωB97M-V (7%) and CCSD(T) (5%) met our marks. The highest step of one atom's removal didn't predict the measured activation energies of eight whole etches of Si and SiO₂, and missed our mark. Three of those, all by halogens or their atoms, had a stage for which no path to a stable product was found, and the other five were off by 0.8 eV on average (about 80%). These checks, and any counts of repeated searches, are from calculations in our DFT code, another code. The quickest 26 of 28 steps that were searched afresh in both codes had the same sort of outcome, though in one a search found only a part of the path. Their r²SCAN+rVV10 barriers and other energies differed by a mean 0.018 eV (under 2%), and by at most 0.05 eV but for two reaction energies (0.13 and 0.28 eV), whose searches probably found different products. The other 2 weren't compared.", "In a random 44 steps with a whole barrier, a harder search from another seed moved that by a mean 0.04 eV (3%), and lowered no highest saddle by over 0.05 eV, but in two it found only a barrier 0.3 or 0.5 eV (5 or 48%) higher. Of eight with a partial or stray path, it lowered one by 1.05 eV (75% of those barriers' mean). Of 11 with no barrier, it gave a saddle in one. ", "Energies are electronic ones, extrapolated to no smearing, with no zero-point, thermal or entropy terms and no spin–orbit coupling. They hold for this slab and coverage, and the slab's size wasn't varied for this case.", "A surface that earlier steps prepared may not be in its lowest form. "], "reacting_bonds": {"mechanism_searched": "The reacting Si atom gains F, and the O atom from which it parts gains CH₂F.", "site_and_mechanism": "directly", "bonds_to_form": ["Si81–F119", "O85–C116"], "bonds_to_break": ["F119–C116", "Si81–O85"]}, "outcome": "One saddle was found on the path.", "values": [{"quantity": "barrier", "definition": "The energy of the saddle less that of the adsorbed complex. The path itself starts 0.12 eV above the latter, and no barrier between those two was calculated.", "eV": {"r²SCAN+rVV10": 2.39, "CCSD(T) on a cluster": 2.73, "HSE06-D3(BJ)": 2.73, "rev-vdW-DF2": 2.41, "RPBE": 3.32, "ωB97M-V on a cluster": 2.54}, "agreement": "The slab's 3 methods with dispersion span 0.34 eV, or 14% of r²SCAN+rVV10's value.", "zero_point_term_to_add_eV": {"r²SCAN+rVV10": -0.06}}, {"quantity": "saddle's energy from the gas", "definition": "The energy of the saddle less that of the reactants apart. It's negative where the saddle lies below the gas's level.", "eV": {"r²SCAN+rVV10": 1.95, "CCSD(T) on a cluster": 2.39, "HSE06-D3(BJ)": 2.39, "rev-vdW-DF2": 2.05, "RPBE": 3.35, "ωB97M-V on a cluster": 2.21}, "agreement": "The slab's 3 methods with dispersion agree on the sign, and span 0.44 eV, or 23% of r²SCAN+rVV10's value. RPBE, without dispersion, has the same sign as r²SCAN+rVV10.", "zero_point_term_to_add_eV": {"r²SCAN+rVV10": -0.03}}, {"quantity": "reverse barrier", "definition": "The energy of the saddle less that of the path's end.", "eV": {"r²SCAN+rVV10": 2.51, "CCSD(T) on a cluster": 2.83, "HSE06-D3(BJ)": 2.77, "rev-vdW-DF2": 2.51, "RPBE": 3.27, "ωB97M-V on a cluster": 2.62}, "agreement": "The slab's 3 methods with dispersion span 0.26 eV, or 10% of r²SCAN+rVV10's value.", "zero_point_term_to_add_eV": {"r²SCAN+rVV10": -0.07}}, {"quantity": "adsorption energy", "definition": "The energy of the adsorbed complex less that of the reactants apart. It's negative where the gas binds, before it reacts. Only places near the reacting sites were searched.", "eV": {"r²SCAN+rVV10": -0.44, "CCSD(T) on a cluster": -0.33, "HSE06-D3(BJ)": -0.34, "rev-vdW-DF2": -0.36, "RPBE": 0.02, "ωB97M-V on a cluster": -0.33}, "agreement": "The slab's 3 methods with dispersion agree on the sign, and span 0.10 eV, or 23% of r²SCAN+rVV10's value.", "zero_point_term_to_add_eV": {"r²SCAN+rVV10": 0.03}}, {"quantity": "reaction energy", "definition": "The energy of the products apart less that of the reactants apart. It's negative where the step releases energy. The surface after was relaxed from this path's end, and may not be in its lowest form.", "eV": {"r²SCAN+rVV10": -0.02, "CCSD(T) on a cluster": -0.01, "HSE06-D3(BJ)": 0.04, "rev-vdW-DF2": -0.07, "RPBE": -0.18, "ωB97M-V on a cluster": 0.04}, "agreement": "The slab's 3 methods with dispersion disagree on the sign, and span 0.11 eV.", "zero_point_term_to_add_eV": {"r²SCAN+rVV10": 0.01}}, {"quantity": "reaction energy to the lowest product found", "definition": "The same equation's energy, to the lowest product of a separate search over sites and conformers, which a learned potential proposed and DFT relaxed. No path to that product was calculated. This case's series take this value. Its route or site: directly. In it O85 is bonded to C116 and Si61; C116 is bonded to H118, H117, F120 and O85.", "eV": {"r²SCAN+rVV10": -0.12, "HSE06-D3(BJ)": -0.05, "rev-vdW-DF2": -0.18, "RPBE": -0.29}, "agreement": "The slab's 3 methods with dispersion agree on the sign, and span 0.13 eV, or 108% of r²SCAN+rVV10's value. RPBE, without dispersion, has the same sign as r²SCAN+rVV10."}, {"quantity": "reaction energy before anything leaves", "definition": "The energy of the path's end less that of the reactants apart.", "eV": {"r²SCAN+rVV10": -0.56, "CCSD(T) on a cluster": -0.43, "HSE06-D3(BJ)": -0.39, "rev-vdW-DF2": -0.46, "RPBE": 0.08, "ωB97M-V on a cluster": -0.41}, "agreement": "The slab's 3 methods with dispersion agree on the sign, and span 0.17 eV, or 30% of r²SCAN+rVV10's value. RPBE, without dispersion, has the opposite sign to r²SCAN+rVV10.", "zero_point_term_to_add_eV": {"r²SCAN+rVV10": 0.04}}, {"quantity": "desorption energy of what leaves", "definition": "The energy of the products apart less that of the path's end. It includes the surface's relaxation afterwards, and no barrier to it was searched for.", "eV": {"r²SCAN+rVV10": 0.54, "CCSD(T) on a cluster": 0.42, "HSE06-D3(BJ)": 0.42, "rev-vdW-DF2": 0.39, "RPBE": -0.26, "ωB97M-V on a cluster": 0.44}, "agreement": "The slab's 3 methods with dispersion agree on the sign, and span 0.15 eV, or 28% of r²SCAN+rVV10's value. RPBE, without dispersion, has the opposite sign to r²SCAN+rVV10.", "zero_point_term_to_add_eV": {"r²SCAN+rVV10": -0.03}}], "rate_constants": {"about": "log₁₀ of rates in s⁻¹ over one saddle at one site, by harmonic transition-state theory. Each takes its method's energies, and r²SCAN+rVV10's quantum vibrations of the atoms that the zero-point terms cover, with those under 50 cm⁻¹ raised to that. The spread is that of the methods with dispersion. It isn't the whole error, since tunnelling, other paths, anharmonic motion and the other atoms' entropy are left out. None is given where a barrier is too low for the theory, or from a molecule that the method binds by under 3kT. They haven't been checked against measurements, and aren't rates of growth or etching.", "tables": [{"of": "From the gas over the saddle. It's for a free site and an ideal gas at 1 Torr, and holds while adsorbed molecules mostly desorb again. None is given where they would mostly fill the site. ", "rates": [{"celsius": 25, "log10_per_second": {"r²SCAN+rVV10": -33.1, "CCSD(T) on a cluster": -40.6, "HSE06-D3(BJ)": -40.4, "rev-vdW-DF2": -34.8, "RPBE": -56.7, "ωB97M-V on a cluster": -37.5}, "spread_in_decades": 7.5}, {"celsius": 250, "log10_per_second": {"r²SCAN+rVV10": -19.0, "CCSD(T) on a cluster": -23.2, "HSE06-D3(BJ)": -23.1, "rev-vdW-DF2": -19.9, "RPBE": -32.4, "ωB97M-V on a cluster": -21.5}, "spread_in_decades": 4.2}, {"celsius": 600, "log10_per_second": {"r²SCAN+rVV10": -11.2, "CCSD(T) on a cluster": -13.7, "HSE06-D3(BJ)": -13.7, "rev-vdW-DF2": -11.8, "RPBE": -19.2, "ωB97M-V on a cluster": -12.7}, "spread_in_decades": 2.5}]}, {"of": "From the adsorbed complex over the saddle. The molecule can desorb instead, so this doesn't rank gases by how readily they react. ", "rates": [{"celsius": 25, "log10_per_second": {"r²SCAN+rVV10": -29.1, "CCSD(T) on a cluster": -34.8, "HSE06-D3(BJ)": -34.9, "rev-vdW-DF2": -29.5, "RPBE": null, "ωB97M-V on a cluster": -31.7}, "spread_in_decades": 5.8}, {"celsius": 250, "log10_per_second": {"r²SCAN+rVV10": -12.3, "CCSD(T) on a cluster": -15.6, "HSE06-D3(BJ)": -15.6, "rev-vdW-DF2": -12.5, "RPBE": null, "ωB97M-V on a cluster": -13.8}, "spread_in_decades": 3.3}, {"celsius": 600, "log10_per_second": {"r²SCAN+rVV10": -3.3, "CCSD(T) on a cluster": -5.2, "HSE06-D3(BJ)": -5.3, "rev-vdW-DF2": -3.4, "RPBE": null, "ωB97M-V on a cluster": -4.2}, "spread_in_decades": 2.0}]}, {"of": "Backwards from the path's end over the saddle. The molecule can desorb instead, so this doesn't rank gases by how readily they react. ", "rates": [{"celsius": 25, "log10_per_second": {"r²SCAN+rVV10": -30.5, "CCSD(T) on a cluster": -35.8, "HSE06-D3(BJ)": -34.9, "rev-vdW-DF2": -30.4, "RPBE": null, "ωB97M-V on a cluster": -32.3}, "spread_in_decades": 5.4}, {"celsius": 250, "log10_per_second": {"r²SCAN+rVV10": -12.8, "CCSD(T) on a cluster": -15.8, "HSE06-D3(BJ)": -15.3, "rev-vdW-DF2": -12.7, "RPBE": null, "ωB97M-V on a cluster": -13.8}, "spread_in_decades": 3.1}, {"celsius": 600, "log10_per_second": {"r²SCAN+rVV10": -3.3, "CCSD(T) on a cluster": -5.1, "HSE06-D3(BJ)": -4.8, "rev-vdW-DF2": -3.2, "RPBE": null, "ωB97M-V on a cluster": -3.9}, "spread_in_decades": 1.9}]}]}, "notes": ["Where two minima follow each other on the path, the saddle between them wasn't located. They can differ in conformation or in bonding."], "states": {"about": "All of these are r²SCAN+rVV10's, unless a key names another method. An atom's number is its place in the cell, and a bonded neighbour is any atom within about 1.3 times the sum of the covalent radii, which at a saddle can be a mere contact. Energies count from the surface before the step, with any arriving gas far away. An imaginary wavenumber is from DFT's curvature along a direction that the optimiser's model gave, so its size is roughly a lower limit. Stiff vibrations are the harmonic ones above 1300 cm⁻¹, of the atoms around the reacting bonds alone. A slab's gap and edges are those of the whole thin slab at its k-points, surface states and underside included, so they aren't the material's own. Where a molecule has no bound empty level, its LUMO is a state of its box. The dipole is the whole cell's, and is positive where its positive end is on top. Bader's charges are from VASP's smooth valence density, in basins that critic2 found, and in tests lay up to 0.23 e from those of our DFT code (about 6% of Si's, and 10% of H's). ", "in_order": [{"state": "the surface before the step", "is": "a minimum", "lengths_Å": {"Si81–O85": 1.59}, "bonded_neighbours_Å": {"Si81": "F111 1.57, F114 1.57, F112 1.57, O85 1.59", "O85": "Si81 1.59, Si61 1.62"}, "bader_charges_e": {"Si81": 3.28, "O85": -1.62}, "gap_eV": {"r²SCAN+rVV10": 6.63, "HSE06-D3(BJ)": 7.73}, "band_edges_from_the_vacuum_eV": {"r²SCAN+rVV10": {"highest_filled": -8.26, "lowest_empty": -1.62}, "HSE06-D3(BJ)": {"highest_filled": -9.2, "lowest_empty": -1.47}}, "dipole_e_Å": -0.17, "angles_deg": {"Si81–O85–Si61": 147}}, {"state": "the arriving gas", "is": "a molecule of CH₂F₂", "lengths_Å": {"F119–C116": 1.36}, "stiff_vibrations_per_cm": [1437, 1518, 3028, 3103], "bonded_neighbours_Å": {"C116": "H117 1.09, H118 1.09, F119 1.36, F120 1.36", "F119": "C116 1.36"}, "bader_charges_e": {"C116": 1.16, "F119": -0.67}, "homo_lumo_gap_eV": {"r²SCAN+rVV10": 8.4, "HSE06-D3(BJ)": 9.16}}, {"state": "the adsorbed complex", "is": "a minimum off the path, the lowest that was found with the gas whole, which may lie at another site", "energy_eV": -0.44, "lengths_Å": {"F119–C116": 1.38, "F119–H102": 2.01, "F120–H104": 2.35}, "stiff_vibrations_per_cm": [1429, 1515, 3066, 3158], "bonded_neighbours_Å": {"H102": "O98 0.96", "H104": "O100 0.97", "C116": "H118 1.09, H117 1.09, F120 1.37, F119 1.38", "F119": "C116 1.38", "F120": "C116 1.37"}, "bader_charges_e": {"H102": 0.68, "H104": 0.68, "C116": 1.09, "F119": -0.68, "F120": -0.67, "sum over the atoms from the gas": 0.0}, "gap_eV": {"r²SCAN+rVV10": 6.63, "HSE06-D3(BJ)": 7.73}, "dipole_e_Å": -0.03}, {"state": "the path's start", "is": "a minimum", "energy_eV": -0.32, "lengths_Å": {"Si81–F119": 3.26, "O85–C116": 4.51, "F119–C116": 1.36, "Si81–O85": 1.59}}, {"state": "the saddle", "is": "a saddle", "energy_eV": 1.95, "lengths_Å": {"Si81–F119": 1.67, "O85–C116": 2.35, "F119–C116": 2.43, "Si81–O85": 1.85}, "angles_deg": {"C116–F119–Si81": 96, "O85–Si81–F119": 84, "F119–C116–O85": 59, "Si81–O85–C116": 94}, "imaginary_wavenumber_per_cm": 209, "stiff_vibrations_per_cm": [1356, 1493, 3074, 3266], "bonded_neighbours_Å": {"Si81": "F111 1.63, F112 1.64, F119 1.67, F114 1.69, O85 1.85, O78 1.92", "O85": "Si61 1.61, Si81 1.85", "C116": "H118 1.09, H117 1.09, F120 1.26", "F119": "Si81 1.67"}, "bader_charges_e": {"Si81": 3.32, "O85": -1.5, "C116": 0.77, "F119": -0.83}, "gap_eV": {"r²SCAN+rVV10": 2.69, "HSE06-D3(BJ)": 4.02}, "dipole_e_Å": -0.42, "other_bonds_since_the_reactants": "O78–Si81 formed"}, {"state": "intermediate 1", "is": "a minimum", "energy_eV": 0.01, "lengths_Å": {"Si81–F119": 1.59, "O85–C116": 1.4, "F119–C116": 3.03, "Si81–O85": 3.09}, "other_bonds_since_the_reactants": "O78–Si81 formed"}, {"state": "the path's end", "is": "a minimum", "energy_eV": -0.56, "lengths_Å": {"Si81–F119": 1.56, "O85–C116": 1.38, "F119–C116": 3.56, "Si81–O85": 4.48}, "stiff_vibrations_per_cm": [1433, 1519, 3005, 3088], "bonded_neighbours_Å": {"Si81": "F112 1.56, F119 1.56, F111 1.57, F114 1.57", "O85": "C116 1.38, Si61 1.62", "C116": "H117 1.09, H118 1.10, O85 1.38, F120 1.39", "F119": "Si81 1.56"}, "bader_charges_e": {"Si81": 3.29, "O85": -1.39, "C116": 1.1, "F119": -0.84}, "gap_eV": {"r²SCAN+rVV10": 6.52, "HSE06-D3(BJ)": 7.61}, "dipole_e_Å": -0.1}, {"state": "the surface after the step", "is": "a minimum", "lengths_Å": {"O85–C116": 1.39}, "stiff_vibrations_per_cm": [1435, 1521, 2995, 3079], "bonded_neighbours_Å": {"O85": "C116 1.39, Si61 1.63", "C116": "H117 1.09, H118 1.10, F120 1.38, O85 1.39"}, "bader_charges_e": {"O85": -1.39, "C116": 1.09}, "gap_eV": {"r²SCAN+rVV10": 6.53, "HSE06-D3(BJ)": 7.59}, "band_edges_from_the_vacuum_eV": {"r²SCAN+rVV10": {"highest_filled": -7.96, "lowest_empty": -1.43}, "HSE06-D3(BJ)": {"highest_filled": -8.9, "lowest_empty": -1.31}}, "dipole_e_Å": -0.02}, {"state": "the leaving gas", "is": "a molecule of SiF₄", "lengths_Å": {"Si81–F119": 1.56}, "bonded_neighbours_Å": {"Si81": "F114 1.56, F112 1.56, F111 1.56, F119 1.56", "F119": "Si81 1.56"}, "bader_charges_e": {"Si81": 3.3, "F119": -0.82}, "homo_lumo_gap_eV": {"r²SCAN+rVV10": 10.5, "HSE06-D3(BJ)": 11.51}}]}, "structures": {"about": "Positions in Å of the reacting groups and the atoms that hold them, with the vacuum along +z. The minima and saddles are r²SCAN+rVV10's. The slab is periodic in its plane, so two bonded atoms may be printed a cell apart.", "the path's start": "Si61 7.41 14.24 11.85; O78 3.50 12.95 12.52; Si81 5.73 13.70 14.38; O85 6.33 13.66 12.91; F111 4.61 14.79 14.56; F112 6.85 14.03 15.44; F114 5.11 12.31 14.78; C116 7.44 10.60 16.03; H117 7.14 11.32 16.79; H118 8.24 9.91 16.33; F119 7.85 11.28 14.92; F120 6.34 9.86 15.68", "the saddle": "Si61 7.21 14.22 11.95; O78 3.78 12.85 12.35; Si81 4.64 13.43 13.97; O85 6.21 13.53 13.01; F111 4.19 14.93 13.54; F112 5.39 13.89 15.35; F114 3.14 13.15 14.72; C116 7.41 12.19 14.53; H117 7.12 13.06 15.13; H118 8.02 12.19 13.63; F119 5.04 11.82 14.15; F120 7.22 11.06 15.06", "the path's end": "Si61 7.40 14.22 11.84; O78 3.49 13.30 12.53; Si81 4.15 10.53 15.30; O85 6.27 13.61 12.84; F111 3.77 11.91 15.94; F112 5.43 9.99 16.01; F114 2.95 9.56 15.55; C116 6.25 13.72 14.22; H117 5.26 14.05 14.54; H118 7.04 14.38 14.60; F119 4.37 10.73 13.77; F120 6.48 12.47 14.76"}, "run_times": ["search for the lowest product with the learned potential PET-MAD and D3(BJ), 3 runs (113 to 120 atoms): 408 to 752 s each on 16 vCPUs (AMD EPYC).", "relaxations with the learned potential PET-MAD and D3(BJ) (115 atoms): 637 s on 8 vCPUs (AMD EPYC).", "search for the step's paths with the learned potential PET-MAD and D3(BJ), 2 runs (120 atoms): 10,897 to 16,067 s each on 16 vCPUs (AMD EPYC).", "starts for a second search with the learned potential PET-MAD and D3(BJ), 2 runs (120 atoms): 326 to 480 s each on 8 vCPUs (AMD EPYC, Intel Xeon).", "searches for saddles and their ends with a learned potential, and not DFT, 2 runs (120 atoms): 135 to 278 s each on one shared H100.", "first guesses at the step's saddles with the learned potential PET-MAD and D3(BJ) (120 atoms): 677 s on 16 vCPUs (AMD EPYC).", "relaxations with a learned potential, and not DFT (115 atoms): 29 s on one shared H100.", "checks of the proposed structures with the learned potential PET-MAD and D3(BJ) (120 atoms): 48 s on 8 vCPUs (AMD EPYC).", "single points of a molecule or a capped cluster in HSE06-D3(BJ), ωB97M-V, r²SCAN+rVV10, in a triple-zeta basis, in PySCF, 4 runs (5 to 15 atoms): 31 to 91 s each on 8 vCPUs (AMD EPYC, Intel Xeon).", "CCSD(T) of a molecule or a capped cluster in a triple-zeta basis, with MP2 in a quadruple-zeta one, in PySCF, 4 runs (15 to 20 atoms): 318 to 2,559 s each on 16 vCPUs (AMD EPYC, Intel Xeon).", "CCSD(T) of a molecule or a capped cluster in a triple-zeta basis, with MP2 in a quadruple-zeta one, in PySCF, 3 runs (5 to 15 atoms): 20 to 158 s each on 8 vCPUs (AMD EPYC, Intel Xeon).", "single points of a molecule or a capped cluster in HSE06-D3(BJ), ωB97M-V, r²SCAN+rVV10, in a triple-zeta basis, in PySCF, 3 runs (20 atoms): 136 to 146 s each on 16 vCPUs (AMD EPYC)."]}